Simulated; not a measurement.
{"series": "Permittivity and gap: Ruddlesden–Popper Sr₃Ti₂O₇, as a (001) film under biaxial strain", "what_changes": "the strain", "about": "These values are gathered from the members' own records, and the series may have further members that aren't given here. A pair of members is compared in the methods that have both. The methods disagree on it if two put it in opposite orders, each by more than any stated margin, and it's otherwise too close to tell if one is within that margin. Signs are counted likewise. A percentage is null where the mean size is within the margin. Agreement between methods doesn't show that they're right.", "quantities": [{"quantity": "1000 over the static permittivity normal to the film", "methods_and_checks": ["DFT in VASP at 0 K, in small ordered cells, from structures that the learned potential PET-MAD proposed. Each functional has its own relaxations. A ferroelectric cell's permittivity is that of one frozen domain. So a dopant or strain that makes it more polar can lower it here, and yet raise it at room temperature, by bringing the Curie point nearer. No such permittivity has a check against measurements. Of the checks against measurements that bear on such cells, r²SCAN+rVV10 passed 2 and missed 3, as the members' records say."], "members": [{"member": "−3%", "r²SCAN+rVV10": 25.9, "PBEsol": 24.8, "LDA": 28.6}, {"member": "−2%", "r²SCAN+rVV10": 28.9, "PBEsol": 27.8, "LDA": 31.4}, {"member": "−1%", "note": "Its own record lists a doubt.", "r²SCAN+rVV10": 32.5, "PBEsol": 30.6, "LDA": 33.5}, {"member": "−0.5%", "r²SCAN+rVV10": 34.3, "PBEsol": 32.4, "LDA": 35.4}, {"member": "0%", "r²SCAN+rVV10": 35.8, "PBEsol": 34.0, "LDA": 37.1}, {"member": "+0.5%", "r²SCAN+rVV10": 37.3, "PBEsol": 35.5, "LDA": 38.6}, {"member": "+1%", "note": "By formal charges, its ions' shifts give a polarisation in µC/cm² of 0 in r²SCAN+rVV10, 5 in PBEsol and 0 in the LDA. Its own record lists a doubt.", "r²SCAN+rVV10": 38.6, "PBEsol": 37.0, "LDA": 40.0}, {"member": "+2%", "note": "By formal charges, its ions' shifts give a polarisation in µC/cm² of 12.8 in r²SCAN+rVV10, 15.8 in PBEsol and 12 in the LDA. Its own record lists a doubt.", "r²SCAN+rVV10": 42.4, "PBEsol": 41.2, "LDA": 43.7}, {"member": "+3%", "note": "By formal charges, its ions' shifts give a polarisation in µC/cm² of 19.8 in r²SCAN+rVV10, 22.5 in PBEsol and 20.1 in the LDA. Its own record lists a doubt.", "r²SCAN+rVV10": 46.5, "PBEsol": 45.2, "LDA": 48.0}], "agreement": {"margin": 0.5, "all methods": {"on_each_member's_sign": {"agree": 9, "disagree": 0}, "on_each_pair's_order": {"agree": 36, "disagree": 0}}, "PBEsol against r²SCAN+rVV10": {"on_each_member's_sign": {"agree": 9, "disagree": 0}, "on_each_pair's_order": {"agree": 36, "disagree": 0}, "mean_difference": -1.52, "mean_absolute_difference_as_percent_of_the_mean_size": 4.3, "mean_absolute_difference_in_changes_between_members_as_percent_of_their_mean_size": 5.3}, "LDA against r²SCAN+rVV10": {"on_each_member's_sign": {"agree": 9, "disagree": 0}, "on_each_pair's_order": {"agree": 36, "disagree": 0}, "mean_difference": 1.57, "mean_absolute_difference_as_percent_of_the_mean_size": 4.4, "mean_absolute_difference_in_changes_between_members_as_percent_of_their_mean_size": 8.3}}}, {"quantity": "1000 over the mean static permittivity", "methods_and_checks": ["DFT in VASP at 0 K, in small ordered cells, from structures that the learned potential PET-MAD proposed. Each functional has its own relaxations. A ferroelectric cell's permittivity is that of one frozen domain. So a dopant or strain that makes it more polar can lower it here, and yet raise it at room temperature, by bringing the Curie point nearer. No such permittivity has a check against measurements. Of the checks against measurements that bear on such cells, r²SCAN+rVV10 passed 2 and missed 3, as the members' records say."], "members": [{"member": "−3%", "r²SCAN+rVV10": 20.4, "PBEsol": 18.0, "LDA": 20.9}, {"member": "−2%", "r²SCAN+rVV10": 18.9, "PBEsol": 16.0, "LDA": 18.9}, {"member": "−1%", "note": "Its own record lists a doubt.", "r²SCAN+rVV10": 15.6, "PBEsol": 13.0, "LDA": 16.2}, {"member": "−0.5%", "r²SCAN+rVV10": 13.1, "PBEsol": 10.4, "LDA": 13.9}, {"member": "0%", "r²SCAN+rVV10": 9.9, "PBEsol": 7.2, "LDA": 11.1}, {"member": "+0.5%", "r²SCAN+rVV10": 6.1, "PBEsol": 3.3, "LDA": 7.7}, {"member": "+1%", "note": "By formal charges, its ions' shifts give a polarisation in µC/cm² of 0 in r²SCAN+rVV10, 5 in PBEsol and 0 in the LDA. Its own record lists a doubt.", "r²SCAN+rVV10": 1.5, "PBEsol": 1.5, "LDA": 3.6}, {"member": "+2%", "note": "By formal charges, its ions' shifts give a polarisation in µC/cm² of 12.8 in r²SCAN+rVV10, 15.8 in PBEsol and 12 in the LDA. Its own record lists a doubt.", "r²SCAN+rVV10": 10.2, "PBEsol": 14.0, "LDA": 9.7}, {"member": "+3%", "note": "By formal charges, its ions' shifts give a polarisation in µC/cm² of 19.8 in r²SCAN+rVV10, 22.5 in PBEsol and 20.1 in the LDA. Its own record lists a doubt.", "r²SCAN+rVV10": 20.5, "PBEsol": 23.7, "LDA": 21.2}], "agreement": {"margin": 0.4, "all methods": {"on_each_member's_sign": {"agree": 9, "disagree": 0}, "on_each_pair's_order": {"agree": 32, "disagree": 3, "too_close_to_tell": 1}}, "PBEsol against r²SCAN+rVV10": {"on_each_member's_sign": {"agree": 9, "disagree": 0}, "on_each_pair's_order": {"agree": 32, "disagree": 2, "too_close_to_tell": 2}, "mean_difference": -1.01, "mean_absolute_difference_as_percent_of_the_mean_size": 19.9, "mean_absolute_difference_in_changes_between_members_as_percent_of_their_mean_size": 35.5}, "LDA against r²SCAN+rVV10": {"on_each_member's_sign": {"agree": 9, "disagree": 0}, "on_each_pair's_order": {"agree": 34, "disagree": 0, "too_close_to_tell": 2}, "mean_difference": 0.778, "mean_absolute_difference_as_percent_of_the_mean_size": 6.9, "mean_absolute_difference_in_changes_between_members_as_percent_of_their_mean_size": 11.8}}}, {"quantity": "the permittivity between fields of ±1 MV/cm normal to the film", "methods_and_checks": ["DFT in VASP at 0 K, in small ordered cells, from structures that the learned potential PET-MAD proposed. Each functional has its own relaxations. Of the checks against measurements that bear on such cells, r²SCAN+rVV10 passed none and missed 1, as the members' records say."], "members": [{"member": "−3%", "r²SCAN+rVV10": 38.5, "PBEsol": 40.5, "LDA": 35.1}, {"member": "−2%", "r²SCAN+rVV10": 34.6, "PBEsol": 36.0, "LDA": 31.8}, {"member": "−1%", "note": "Its own record lists a doubt.", "r²SCAN+rVV10": 30.8, "PBEsol": 32.7, "LDA": 29.8}, {"member": "−0.5%", "r²SCAN+rVV10": 29.2, "PBEsol": 30.9, "LDA": 28.3}, {"member": "0%", "r²SCAN+rVV10": 27.9, "PBEsol": 29.5, "LDA": 27.0}, {"member": "+0.5%", "r²SCAN+rVV10": 26.8, "PBEsol": 28.1, "LDA": 25.9}, {"member": "+1%", "note": "Its own record lists a doubt.", "r²SCAN+rVV10": 25.9, "PBEsol": 27.1, "LDA": 25.0}, {"member": "+2%", "note": "Its own record lists a doubt.", "r²SCAN+rVV10": 23.6, "PBEsol": 24.3, "LDA": 22.9}, {"member": "+3%", "note": "Its own record lists a doubt.", "r²SCAN+rVV10": 21.5, "PBEsol": 22.1, "LDA": 20.9}], "agreement": {"margin": 1.1, "all methods": {"on_each_member's_sign": {"agree": 9, "disagree": 0}, "on_each_pair's_order": {"agree": 34, "disagree": 0, "too_close_to_tell": 2}}, "PBEsol against r²SCAN+rVV10": {"on_each_member's_sign": {"agree": 9, "disagree": 0}, "on_each_pair's_order": {"agree": 34, "disagree": 0, "too_close_to_tell": 2}, "mean_difference": 1.38, "mean_absolute_difference_as_percent_of_the_mean_size": 4.8, "mean_absolute_difference_in_changes_between_members_as_percent_of_their_mean_size": 9.3}, "LDA against r²SCAN+rVV10": {"on_each_member's_sign": {"agree": 9, "disagree": 0}, "on_each_pair's_order": {"agree": 34, "disagree": 0, "too_close_to_tell": 2}, "mean_difference": -1.34, "mean_absolute_difference_as_percent_of_the_mean_size": 4.7, "mean_absolute_difference_in_changes_between_members_as_percent_of_their_mean_size": 15.6}}}, {"quantity": "the gap, in eV", "methods_and_checks": ["DFT in VASP at 0 K, in small ordered cells, from structures that the learned potential PET-MAD proposed. Each functional has its own relaxations, but for the hybrids and any G₀W₀, which are on the r²SCAN+rVV10 structures. Of the checks against measurements that bear on such cells, HSE06 passed 1 and missed none, as the members' records say."], "members": [{"member": "−3%", "r²SCAN+rVV10": 2.7, "PBEsol": 2.31, "LDA": 2.34, "HSE06": 3.85, "dielectric-dependent hybrid": 3.96}, {"member": "−2%", "r²SCAN+rVV10": 2.53, "PBEsol": 2.14, "LDA": 2.16, "HSE06": 3.65, "dielectric-dependent hybrid": 3.78}, {"member": "−1%", "note": "Its own record lists a doubt.", "r²SCAN+rVV10": 2.42, "PBEsol": 1.98, "LDA": 1.98, "HSE06": 3.54, "dielectric-dependent hybrid": 3.66}, {"member": "−0.5%", "r²SCAN+rVV10": 2.38, "PBEsol": 1.95, "LDA": 1.95, "HSE06": 3.51, "dielectric-dependent hybrid": 3.63}, {"member": "0%", "r²SCAN+rVV10": 2.35, "PBEsol": 1.92, "LDA": 1.91, "HSE06": 3.47, "dielectric-dependent hybrid": 3.61}, {"member": "+0.5%", "r²SCAN+rVV10": 2.32, "PBEsol": 1.89, "LDA": 1.88, "HSE06": 3.44, "dielectric-dependent hybrid": 3.57}, {"member": "+1%", "note": "Its own record lists a doubt.", "r²SCAN+rVV10": 2.28, "PBEsol": 1.89, "LDA": 1.85, "HSE06": 3.41, "dielectric-dependent hybrid": 3.54}, {"member": "+2%", "note": "Its own record lists a doubt.", "r²SCAN+rVV10": 2.42, "PBEsol": 2.11, "LDA": 2.0, "HSE06": 3.55, "dielectric-dependent hybrid": 3.74}, {"member": "+3%", "note": "Its own record lists a doubt.", "r²SCAN+rVV10": 2.61, "PBEsol": 2.32, "LDA": 2.21, "HSE06": 3.75, "dielectric-dependent hybrid": 3.99}], "agreement": {"margin": 0.02, "all methods": {"on_each_member's_sign": {"agree": 9, "disagree": 0}, "on_each_pair's_order": {"agree": 32, "disagree": 1, "too_close_to_tell": 3}}, "PBEsol against r²SCAN+rVV10": {"on_each_member's_sign": {"agree": 9, "disagree": 0}, "on_each_pair's_order": {"agree": 33, "disagree": 0, "too_close_to_tell": 3}, "mean_difference": -0.389, "mean_absolute_difference_as_percent_of_the_mean_size": 15.9, "mean_absolute_difference_in_changes_between_members_as_percent_of_their_mean_size": 36.6}, "LDA against r²SCAN+rVV10": {"on_each_member's_sign": {"agree": 9, "disagree": 0}, "on_each_pair's_order": {"agree": 35, "disagree": 0, "too_close_to_tell": 1}, "mean_difference": -0.414, "mean_absolute_difference_as_percent_of_the_mean_size": 16.9, "mean_absolute_difference_in_changes_between_members_as_percent_of_their_mean_size": 21.0}, "HSE06 against r²SCAN+rVV10": {"on_each_member's_sign": {"agree": 9, "disagree": 0}, "on_each_pair's_order": {"agree": 35, "disagree": 0, "too_close_to_tell": 1}, "mean_difference": 1.13, "mean_absolute_difference_as_percent_of_the_mean_size": 46.2, "mean_absolute_difference_in_changes_between_members_as_percent_of_their_mean_size": 7.1}, "dielectric-dependent hybrid against r²SCAN+rVV10": {"on_each_member's_sign": {"agree": 9, "disagree": 0}, "on_each_pair's_order": {"agree": 33, "disagree": 1, "too_close_to_tell": 2}, "mean_difference": 1.27, "mean_absolute_difference_as_percent_of_the_mean_size": 52.1, "mean_absolute_difference_in_changes_between_members_as_percent_of_their_mean_size": 27.1}}}]}